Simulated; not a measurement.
{"formula": "GaAs", "space_group": "F-43m", "property": "a dopant's or impurity's charge states, levels and formation energy", "of": {"defect": "interstitial Ar"}, "series": ["Guests between the atoms in GaAs (F-43m)", "Ar between the atoms in different crystals"], "results": {"r²SCAN": {"method": {"name": "r²SCAN supercell at one k-point, searched from several starting structures in PBEsol, corrected for its size, and set against HSE06's band edges, with the energies of the states that are stable or nearly so from a larger supercell of 128 atoms at four k-points", "program": "VASP 6.6.1 for the supercells and the alignment of the band edges, and our DFT code for the host's permittivities, gap in HSE06 and competing phases, with our own scripts for the search, the relaxations and the size correction", "known_error": "As it's run here, against 10 measured levels of interstitials (all in Si or Ge), this method was 0.08 eV off on average, or 7% of the gap (18% at worst), where guessing mid-gap is 27% off. Any that it didn't find in the gap (2) count as at its edge. That passed our mark. The tests of the method as it's run here weren't blind: the calculation, and our rules for which values count, were refined after results on those cases had been seen, though nothing was fitted to them. Formation energies were checked only for 8 interstitial 3d metals in Si, and were 0.43 eV (16%) from measured ones on average, and mostly too low.", "formation_energies": "They are VASP's, all lowered by 0.03 eV, which is our DFT code's difference from it on single points at a charge of 0, each with its own elements. That is because VASP's PAW files here are lighter."}, "values": {"host_band_gap_in_HSE06_eV": 1.36, "stable_charges": [0], "transition_levels": [], "formation_energy_with_fermi_level_at_valence_band_top_eV": {"0": 4.79}, "formation_energy_with_fermi_level_in_mid_gap_eV": 4.79, "growth_for_these_energies": {"favours_the_defect": "most", "chemical_potentials_from_elements_at_0_K_eV": {"Ar": 0.0}, "in_equilibrium_with": ["elemental Ar"]}}, "bader_charges": {"method": "Bader's partition of r²SCAN's density in our DFT code, on VASP's structures and spins, in units of e. They are usually much smaller than formal charges.", "by_the_cell's_charge": {"0": {"guest": -0.17, "nearest_neighbours": [{"element": "Ga", "count": 4, "mean_charge": 0.78, "in_the_perfect_crystal": 0.77}, {"element": "As", "count": 6, "mean_charge": -0.76, "in_the_perfect_crystal": -0.77}]}}}, "second_code": {"method": "Our DFT code repeated the stable states in r²SCAN as single points on VASP's structures and spins, with its own PAW files and its own energies of the elements. It then searched each for a lower electronic state, with the spin free and the atoms held. The structures, the band edges, any change in a larger supercell and any hydrogen-like estimate are taken from the first calculation, so those aren't checked.", "formation_energy_from_the_elements_in_mid_gap": {"VASP_eV": 4.82, "dft_eV": 4.79, "difference_as_percent": -0.6}, "search_by_charge": {"0": "It found no state more than 0.05 eV lower."}}}, "HSE06": {"method": {"name": "HSE06 supercell at one k-point, with the atoms relaxed from where r²SCAN left them after a search in PBEsol, and corrected for its size, with r²SCAN's changes of energy in a larger supercell of 128 atoms at four k-points", "program": "Our DFT code, after the semilocal runs in VASP 6.6.1, with our own scripts for the search, the relaxations and the size correction", "known_error": "As it's run here, against 9 measured levels of interstitials (all in Si or Ge), this method was 0.13 eV off on average, or 12% of the gap (28% at worst), where guessing mid-gap is 26% off. Any that it didn't find in the gap (2) count as at its edge. That missed our pass mark, since it lacked over a fifth of the levels. It gave no value for 1 more. The tests of the method as it's run here weren't blind: the calculation, and our rules for which values count, were refined after results on those cases had been seen, though nothing was fitted to them."}, "values": {"host_band_gap_eV": 1.36, "stable_charges": [0], "transition_levels": []}}, "DD-RSH-CAM": {"method": {"name": "DD-RSH-CAM supercell at one k-point, with the atoms relaxed from where r²SCAN left them after a search in PBEsol, and corrected for its size, with r²SCAN's changes of energy in a larger supercell of 128 atoms at four k-points", "program": "Our DFT code, after the semilocal runs in VASP 6.6.1, with our own scripts for the search, the relaxations and the size correction", "known_error": "As it's run here, against 9 measured levels of interstitials (all in Si or Ge), this method was 0.23 eV off on average, or 20% of the gap (54% at worst), and mostly too high, where guessing mid-gap is 26% off. Any that it didn't find in the gap (2) count as at its edge. That missed our pass mark, since it lacked over a fifth of the levels. It gave no value for 1 more. The tests of the method as it's run here weren't blind: the calculation, and our rules for which values count, were refined after results on those cases had been seen, though nothing was fitted to them."}, "values": {"host_band_gap_eV": 1.57, "stable_charges": [0], "transition_levels": []}}}, "agreement": "The functionals r²SCAN, HSE06 and DD-RSH-CAM agree that this defect stays neutral, with no donor or acceptor level. These results aren't independent: the hybrids start from r²SCAN's structures and spins, or from each other's, and try no other charge, and r²SCAN takes HSE06's band edges.", "formation_energy_from_the_elements_in_mid_gap": {"about": "The guest comes from its element at 0 K, and any atom that it replaces returns to its own, so no compound limits their chemical potentials. The Fermi level is in the middle of HSE06's gap, and each method has its own lowest charge there. The elements have r²SCAN's structures and magnetic orders in each method, but for weak moments and moves worth under 0.05 eV, and any change that r²SCAN found in a larger supercell is added in each. Unless it's noted otherwise, the r²SCAN and rev-vdW-DF2 values are VASP's, shifted by our DFT code's difference from it on single points in r²SCAN. The HSE06 value comes from the same code and supercells as its levels, with no dispersion forces. The rev-vdW-DF2 value comes from single points in VASP on r²SCAN's structures and spins, at each charge within 0.5 eV of the lowest in r²SCAN. HSE06's and rev-vdW-DF2's formation energies haven't been checked against measurements.", "r²SCAN": {"program": "VASP, shifted towards our DFT code", "charge": 0, "energy_eV": 4.79}, "HSE06": {"program": "our DFT code", "charge": 0, "energy_eV": 4.92, "by_charge_with_fermi_level_at_valence_band_top_eV": {"0": 4.92}}, "rev-vdW-DF2": {"program": "VASP, shifted towards our DFT code", "charge": 0, "energy_eV": 4.43}, "agreement": {"on_the_sign": "they agree", "spread_eV": 0.49, "spread_as_percent_of_the_mean_size": 10}}, "explaining_quantities": {"about": "These are for the first supercell, and the charges that came out stable, except those whose energy is only an estimate. Each functional relaxes from the last one's structure, and stops once it's predicted to gain under 8 meV more (16 in r²SCAN, after its first step), so distances may be a few hundredths of an Å off its own minimum, or still the last one's. One k-point can split bonds that should be equal, by as much as 6% for a soft centre in a narrow gap, and so a splitting of that size doesn't show a real distortion. A guest's move off its site may be false too. Orbitals are Kohn–Sham ones at the supercell's one k-point, which misses the band edges, and count from that functional's own valence-band top with no correction for the cell's charge, so they aren't transition levels. The nearest atoms needn't all be bonded.", "host_band_edges_on_r²SCAN's_structure_with_the_mean_potentials_aligned": {"r²SCAN": {"valence_band_top_eV": 0.0, "conduction_band_bottom_eV": 0.93}, "HSE06": {"valence_band_top_eV": -0.17, "conduction_band_bottom_eV": 1.19}}, "host_static_permittivity_in_r²SCAN_principal_values": [13.6, 13.6, 13.6], "r²SCAN": {"moments_and_shares": "within VASP's atomic spheres", "by_charge": {"0": {"nearest_atoms_Å": {"Ga": [2.61, 2.61, 2.62, 2.62], "As": [2.93, 2.93, 2.93, 2.93, 2.93, 2.94]}, "largest_move_of_a_host_atom_Å": 0.16, "the_cell's_moment_μB": 0, "highest_filled_orbital": {"eV": -0.09, "percent_on_the_guest": 0}, "lowest_empty_orbital": {"eV": 1.86, "percent_on_the_guest": 0}}}}, "HSE06": {"moments_and_shares": "Hirshfeld's and Voronoi's, in our DFT code", "by_charge": {"0": {"nearest_atoms_Å": {"Ga": [2.62, 2.62, 2.63, 2.63], "As": [2.91, 2.91, 2.91, 2.91, 2.91, 2.91]}, "largest_move_of_a_host_atom_Å": 0.17, "the_cell's_moment_μB": 0, "highest_filled_orbital": {"eV": -0.16, "percent_on_the_guest": 1}, "lowest_empty_orbital": {"eV": 2.31, "percent_on_the_guest": 0}}}}, "DD-RSH-CAM": {"moments_and_shares": "Hirshfeld's and Voronoi's, in our DFT code", "by_charge": {"0": {"nearest_atoms_Å": {"Ga": [2.61, 2.62, 2.62, 2.62], "As": [2.91, 2.91, 2.91, 2.91, 2.91, 2.91]}, "largest_move_of_a_host_atom_Å": 0.17, "the_cell's_moment_μB": 0, "highest_filled_orbital": {"eV": -0.14, "percent_on_the_guest": 1}, "lowest_empty_orbital": {"eV": 2.39, "percent_on_the_guest": 1}}}}}, "structure": {"host": {"relaxed_in": "r²SCAN", "relaxed_by": "our DFT code", "cell": {"a": 5.668}, "sites": [["Ga", "4a", 0, 0, 0], ["As", "4c", 0.25, 0.25, 0.25]], "starting_structure": "a measured one from the Crystallography Open Database"}, "defect_in_r²SCAN": {"supercell_vectors_Å": [[-8.502, 0.0, 8.502], [0.0, 8.502, 8.502], [-8.502, 8.502, 0.0]], "the_16_nearest_atoms_from_the_guest_by_charge_Å": {"0": [["Ga", -1.5, 1.51, -1.51], ["Ga", 1.51, 1.51, 1.51], ["Ga", -1.51, -1.51, 1.51], ["Ga", 1.51, -1.52, -1.51], ["As", -2.93, -0.01, 0.0], ["As", 0.0, 2.93, 0.0], ["As", 0.0, -0.01, -2.93], ["As", 0.0, -0.01, 2.93], ["As", 2.93, -0.01, 0.0], ["As", 0.0, -2.94, 0.0], ["Ga", 1.43, 4.27, -1.42], ["Ga", -1.42, 4.26, 1.43], ["Ga", 1.42, 1.41, -4.28], ["Ga", -4.27, -1.44, -1.42], ["Ga", -4.28, 1.41, 1.43], ["Ga", 1.42, -1.44, 4.27]]}}}, "notes": {"on all the methods": ["Charges from +2 to −2 were calculated, in a supercell of 54 atoms whose images lie 12.0 Å apart. There, at one mean-value k-point, away from Γ, VASP relaxed 23 defect structures with PBEsol, and then, with r²SCAN, the best at each charge that the defect held. A relaxation stops, often at its first step in the second functional, once it is predicted to gain under 4 meV more in the first or 8 meV in the second (16 after its first step), and that gain is counted. One that runs out of steps may have up to 50 meV left. The size correction (after Kumagai and Oba) uses a static permittivity of 13.6. Of the structures in PBEsol, 12 began from random places, at a charge of 0. Where PBEsol left other forms near the best there, the lowest few were relaxed in r²SCAN too. That stage found no clearly lower state that is counted.", "Only its likeliest places and some random ones were calculated, so a lower one may have been missed.", "A guest that takes a host atom's site, and leaves that atom between the others, can count as this defect too, but the search often misses such forms. The values aren't compared with those of the two as separate defects, which may cost less.", "Only the nearest neighbours are listed, so longer bonds may be left out.", "Every value leaves out spin–orbit coupling, which in r²SCAN narrows the host's gap by 0.11 eV (11%).", "The host was relaxed with its symmetry kept. On a coarser k-mesh that both codes took, VASP's gap with the supercell's PAW files differs from our DFT code's in HSE06 by −0.016 eV (−1.2%), and in DD-RSH-CAM by −0.075 eV (−4.7%). The conduction-band bottom is set by our DFT code's gap, so depths below it from VASP's cells would change by as much against VASP's own.", "DD-RSH-CAM's share of exact exchange comes from the electronic permittivity in r²SCAN, and wasn't made self-consistent. Fitted to the screening in the random-phase approximation on r²SCAN's bands, its inverse range is 1.20 Å⁻¹.", "The search can still miss a lower structure. In 91 settled defects of a random sample, twelve further random starting structures at each charge that they held lowered the least energy at some Fermi level by over 0.1 eV in 11, in r²SCAN's first supercell. The median of those falls was 0.4 eV (17% of the gap), and the largest 1.9 eV. Counting unstable charges too, 27 of 424 states fell by over 0.1 eV. This record's values include no such further random structures.", "To scale any error here, 0.1 eV is 7.4% of this crystal's gap in HSE06. The tests and other runs of ours that the methods' notes cite mostly used earlier builds of the programs."], "on r²SCAN": ["Aligned by the mean electrostatic potential, HSE06's valence-band top lies 0.17 eV below r²SCAN's, and its conduction-band bottom 0.25 eV above r²SCAN's, whose gap is 0.93 eV with the supercell's settings. Unless it is said below, a deep level stays put while those edges move, so its depth changes by that edge's shift.", "With r²SCAN, VASP also relaxed the states that are stable or nearly so in a larger supercell, of 128 atoms whose images lie 16.0 Å apart, and corrected them likewise. That changed their energies by −0.10 eV at 0. In that cell they and the perfect crystal were last relaxed with four k-points in place of one, which by itself changed their energies by up to 0.01 eV. The results include those changes, while the structures are the first cell's. Any other charge takes the change of the nearest one that was repeated. Counting from the valence-band top, the first cell alone gave no level in the gap.", "The defect is neutral at every Fermi level, with no level in the gap.", "At a charge of 0, it has 4 Ga at 2.61 Å and 6 As at 2.93 Å.", "The chemical potentials rest on energies at 0 K in r²SCAN, by our DFT code, of the elements, the host and any competing phases, each relaxed within its symmetry and searched for lower magnetic states in small cells. Those phases were picked from lists of known and predicted crystals by earlier calculations and learned potentials' estimates, so one may have been missed. Unmeasured cells that seem to be only the host with a little of the guest weren't counted."], "on HSE06": ["Our DFT code then relaxed the perfect cell and one of the defect's structures in HSE06, on the same lattice. The perfect cell's atoms hardly moved. The valence-band top is the perfect cell's highest level, moved by HSE06's step from its k-point to the true top, and the gap of 1.4 eV is HSE06's by our DFT code.", "At each structure's end our DFT code searched for a lower electronic state, with the net spin free. The atoms were held in that search, so it can miss a state that is lower only once they have moved. For the states that count it found none more than 0.03 eV lower.", "With r²SCAN, VASP also relaxed the states that are stable or nearly so in a larger supercell, of 128 atoms whose images lie 16.0 Å apart, and corrected them likewise. That changed their energies by −0.10 eV at 0. In that cell they and the perfect crystal were last relaxed with four k-points in place of one, which by itself changed their energies by up to 0.01 eV. HSE06 wasn't run in that cell, and its energies at those charges are given the same changes. Any other charge takes the change of the nearest one that was repeated.", "The defect is neutral at every Fermi level, with no level found in the gap. No positive state was found to be stable in the gap. No negative state was found to be stable in the gap.", "Counting from the valence-band top, the study from r²SCAN's energies, in the same gap, has no level in the gap.", "At a charge of 0, it has 4 Ga at 2.62 Å and 6 As at 2.91 Å.", "The defect's own relaxation in HSE06 gained 0.01 eV at 0."], "on DD-RSH-CAM": ["Our DFT code then relaxed the perfect cell and one of the defect's structures in DD-RSH-CAM, on the same lattice. The perfect cell's atoms hardly moved. The valence-band top is the perfect cell's highest level, moved by DD-RSH-CAM's step from its k-point to the true top, and the gap of 1.6 eV is DD-RSH-CAM's by our DFT code. DD-RSH-CAM's share of exact exchange falls from 100% at short range to 9% at long range, which is the inverse of the crystal's electronic permittivity, and is half way between at 0.4 Å.", "At each structure's end our DFT code searched for a lower electronic state, with the net spin free. The atoms were held in that search, so it can miss a state that is lower only once they have moved. For the states that count it found none more than 0.03 eV lower.", "With r²SCAN, VASP also relaxed the states that are stable or nearly so in a larger supercell, of 128 atoms whose images lie 16.0 Å apart, and corrected them likewise. That changed their energies by −0.10 eV at 0. In that cell they and the perfect crystal were last relaxed with four k-points in place of one, which by itself changed their energies by up to 0.01 eV. DD-RSH-CAM wasn't run in that cell, and its energies at those charges are given the same changes. Any other charge takes the change of the nearest one that was repeated.", "The defect is neutral at every Fermi level, with no level found in the gap. No positive state was found to be stable in the gap. No negative state was found to be stable in the gap.", "Counting from the valence-band top, the study from r²SCAN's energies, in HSE06's gap of 1.4 eV, has no level in the gap.", "At a charge of 0, it has 4 Ga at 2.62 Å and 6 As at 2.91 Å.", "The defect's own relaxation in DD-RSH-CAM gained 0.01 eV at 0."]}, "run_times": ["HSE06 single point, with a search for lower states, in our DFT code (54 atoms): 16 s on one H100.", "HSE06 relaxation, with a search for lower states, in our DFT code (54 atoms): 10 s on one H100.", "HSE06 band edges of the host in our DFT code (2 atoms): 6 s on 16 vCPUs (AMD EPYC).", "HSE06 relaxation, with a search for lower states, in our DFT code (55 atoms): 15 s on one H200.", "DD-RSH-CAM single point, with a search for lower states, in our DFT code (54 atoms): 23 s on one H100.", "DD-RSH-CAM relaxation, with a search for lower states, in our DFT code (54 atoms): 14 s on one H100.", "DD-RSH-CAM band edges of the host in our DFT code (2 atoms): 8 s on 16 vCPUs (AMD EPYC).", "DD-RSH-CAM relaxation, with a search for lower states, in our DFT code (55 atoms): 21 s on one H200.", "HSE06 single point of a reference in our DFT code (1 atoms): 5 s on 8 vCPUs (AMD EPYC).", "r²SCAN single point, with a search for lower states, in our DFT code, 2 runs (54 to 55 atoms): 32 to 102 s each on 8 vCPUs (AMD EPYC, Intel Xeon).", "r²SCAN single point of a reference in our DFT code (1 atoms): 6 s on 8 vCPUs (Intel Xeon)."]}